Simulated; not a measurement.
{"material": "amorphous Sc₀.₇Tm₀.₃O₁.₅ on 4H-SiC", "family": "amorphous insulators on GaN and silicon carbide", "design": {"channel": "4H-SiC", "host": "Sc", "guest": "Tm", "share": 0.3, "nitrogen": 0}, "what": "one periodic stack of amorphous Sc₀.₇Tm₀.₃O₁.₅ and 4H-SiC(0001), with two interfaces", "formula": "Sc28Tm12C120H24O72Si120", "method": "Quenched from the melt with the learned potential PET-MAD, and partly relaxed in r²SCAN (our DFT code) with the channel's inner planes held. The barriers use this stack's line-up, HSE06 edges for the channel, and dielectric-dependent PBE0 edges for the vibrating glass. The channel is two mirrored halves, whose backs are capped with hydrogen and face each other across a gap.", "check_against_measurements": {"summary": "Barriers for holes were compared with 18 photoemission values from three groups, mostly of simple oxides on GaN. A change of insulator within one group's values was 0.63 eV off, against 1.03 eV for predicting no change, but among the metal oxides alone it was hardly better than predicting no change. Barriers for electrons failed the same check (1.6 eV off, no better than no change), and oxynitrides, the interface's own dipole and the other properties are unchecked.", "properties": {"barrier for holes": {"bar": "missed, with an error in a change of 0.63 eV, where 0.5 was allowed and predicting no change gives 1.03", "least_change_taken_as_resolved": "0.65 eV"}}, "failed": {"barrier for electrons": "an error in a change of 1.63 eV, against a bar of 0.50 and 1.60 for predicting no change"}}, "known_limit": "Against 12 measured cases on GaN and SiC, ten of this method's conduction edges were within about 0.8 eV, as often high as low. MgO's was about 3 eV too low, and that of an oxide of Al and Ti 1.5 eV too high. So a change in the barrier for electrons between insulators was no better than predicting none. Where our DFT code holds a lanthanide's 4f shell in the core, it uses pslibrary's PAW files with an added f projector. That projector was set by agreement with VASP, so a repeat in VASP isn't wholly independent.", "caveats": ["The learned potential treated Tm as Lu. DFT has Tm with its 4f shell in the core, so the edges leave out any 4f levels.", "By our own rule, a cell is partly crystallised if its cations' strongest Bragg peak is over half a perfect crystal's. Glassy ones have 0.15 to 0.4 of it, and some lie between.", "The hybrid's gaps of these glasses can miss those of real films by about 2 eV either way. Silica's is 9.9 eV against a measured 8.9 (Afanas'ev and Stesmans, 2000), and MgO's barriers on GaN are 2.3 eV for holes and 0.1 for electrons, against a measured 1.2 and 2.8 (Supardan and colleagues, 2019)."], "quench_ps": 13.8, "partly_crystallised": false, "strongest_bragg_peak_of_the_cations": 0.464, "barriers_ev": {"electrons": 0.459, "holes": 2.301}, "r2scan_gap_at_one_k_point_ev": 2.587, "largest_force_left_ev_angstrom": 0.046, "structure_from_learned_potential": {"lattice_angstrom": [[9.228, 5.328, 0.0], [-9.228, 5.328, 0.0], [0.0, 0.0, 46.759]], "sites_fractional": [["Si", 0.0019, 0.5036, 0.5871], ["Si", 0.1709, 0.8407, 0.5868], ["Si", 0.0034, 0.0057, 0.5863], ["Si", 0.1676, 0.3388, 0.586], ["Si", 0.3366, 0.6739, 0.587], ["Si", 0.3353, 0.1729, 0.5862], ["Si", 0.5019, 0.5066, 0.5859], ["Si", 0.6705, 0.8396, 0.5861], ["Si", 0.5022, 0.0063, 0.5859], ["Si", 0.6703, 0.3394, 0.5848], ["Si", 0.8369, 0.6746, 0.586], ["Si", 0.8368, 0.1731, 0.5873], ["C", 0.1691, 0.672, 0.5738], ["C", 0.3358, 0.0062, 0.5725], ["C", 0.1689, 0.1714, 0.5727], ["C", 0.3357, 0.5066, 0.573], ["C", 0.503, 0.8391, 0.573], ["C", 0.5018, 0.3389, 0.5727], ["C", 0.6687, 0.6717, 0.5725], ["C", 0.8365, 0.0055, 0.5732], ["C", 0.6692, 0.1714, 0.5727], ["C", 0.8364, 0.5066, 0.5728], ["C", 0.0038, 0.8389, 0.5729], ["C", 0.0015, 0.3377, 0.5725], ["Si", 0.167, 0.6674, 0.5328], ["Si", 0.3335, 0.001, 0.5323], ["Si", 0.1668, 0.1672, 0.5324], ["Si", 0.3336, 0.5014, 0.5325], ["Si", 0.5004, 0.8341, 0.5325], ["Si", 0.5, 0.3341, 0.5322], ["Si", 0.6668, 0.6674, 0.5322], ["Si", 0.834, 0.0012, 0.5326], ["Si", 0.6672, 0.1673, 0.5323], ["Si", 0.8341, 0.5012, 0.5324], ["Si", 0.0007, 0.8342, 0.5324], ["Si", 0.0, 0.3339, 0.5325], ["C", 0.1667, 0.5, 0.5189], ["C", 0.3333, 0.8333, 0.5189], ["C", 0.1667, 1.0, 0.5189], ["C", 0.3333, 0.3333, 0.5189], ["C", 0.5, 0.6667, 0.5189], ["C", 0.5, 0.1667, 0.5189], ["C", 0.6667, 0.5, 0.5189], ["C", 0.8333, 0.8333, 0.5189], ["C", 0.6667, 1.0, 0.5189], ["C", 0.8333, 0.3333, 0.5189], ["C", 0.0, 0.6667, 0.5189], ["C", 0.0, 0.1667, 0.5189], ["Si", 0.1667, 0.5, 0.4784], ["Si", 0.3333, 0.8333, 0.4784], ["Si", 0.1667, 1.0, 0.4784], ["Si", 0.3333, 0.3333, 0.4784], ["Si", 0.5, 0.6667, 0.4784], ["Si", 0.5, 0.1667, 0.4784], ["Si", 0.6667, 0.5, 0.4784], ["Si", 0.8333, 0.8333, 0.4784], ["Si", 0.6667, 1.0, 0.4784], ["Si", 0.8333, 0.3333, 0.4784], ["Si", 0.0, 0.6667, 0.4784], ["Si", 0.0, 0.1667, 0.4784], ["C", 0.1667, 0.6667, 0.4649], ["C", 0.3333, 0.0, 0.4649], ["C", 0.1667, 0.1667, 0.4649], ["C", 0.3333, 0.5, 0.4649], ["C", 0.5, 0.8333, 0.4649], ["C", 0.5, 0.3333, 0.4649], ["C", 0.6667, 0.6667, 0.4649], ["C", 0.8333, 0.0, 0.4649], ["C", 0.6667, 0.1667, 0.4649], ["C", 0.8333, 0.5, 0.4649], ["C", 0.0, 0.8333, 0.4649], ["C", 0.0, 0.3333, 0.4649], ["Si", 0.1667, 0.6667, 0.4245], ["Si", 0.3333, 0.0, 0.4245], ["Si", 0.1667, 0.1667, 0.4245], ["Si", 0.3333, 0.5, 0.4245], ["Si", 0.5, 0.8333, 0.4245], ["Si", 0.5, 0.3333, 0.4245], ["Si", 0.6667, 0.6667, 0.4245], ["Si", 0.8333, 0.0, 0.4245], ["Si", 0.6667, 0.1667, 0.4245], ["Si", 0.8333, 0.5, 0.4245], ["Si", 0.0, 0.8333, 0.4245], ["Si", 0.0, 0.3333, 0.4245], ["C", 1.0, 0.5, 0.4112], ["C", 0.1667, 0.8333, 0.4112], ["C", 0.0, 0.0, 0.4112], ["C", 0.1667, 0.3333, 0.4112], ["C", 0.3333, 0.6667, 0.4112], ["C", 0.3333, 0.1667, 0.4112], ["C", 0.5, 0.5, 0.4112], ["C", 0.6667, 0.8333, 0.4112], ["C", 0.5, 1.0, 0.4112], ["C", 0.6667, 0.3333, 0.4112], ["C", 0.8333, 0.6667, 0.4112], ["C", 0.8333, 0.1667, 0.4112], ["Si", 1.0, 0.5, 0.3707], ["Si", 0.1667, 0.8333, 0.3707], ["Si", 0.0, 0.0, 0.3707], ["Si", 0.1667, 0.3333, 0.3707], ["Si", 0.3333, 0.6667, 0.3707], ["Si", 0.3333, 0.1667, 0.3707], ["Si", 0.5, 0.5, 0.3707], ["Si", 0.6667, 0.8333, 0.3707], ["Si", 0.5, 1.0, 0.3707], ["Si", 0.6667, 0.3333, 0.3707], ["Si", 0.8333, 0.6667, 0.3707], ["Si", 0.8333, 0.1667, 0.3707], ["C", 0.1667, 0.6667, 0.3572], ["C", 0.3333, 0.0, 0.3572], ["C", 0.1667, 0.1667, 0.3572], ["C", 0.3333, 0.5, 0.3572], ["C", 0.5, 0.8333, 0.3572], ["C", 0.5, 0.3333, 0.3572], ["C", 0.6667, 0.6667, 0.3572], ["C", 0.8333, 0.0, 0.3572], ["C", 0.6667, 0.1667, 0.3572], ["C", 0.8333, 0.5, 0.3572], ["C", 0.0, 0.8333, 0.3572], ["C", 0.0, 0.3333, 0.3572], ["H", 0.1667, 0.6667, 0.3343], ["H", 0.3333, 0.0, 0.3343], ["H", 0.1667, 0.1667, 0.3343], ["H", 0.3333, 0.5, 0.3343], ["H", 0.5, 0.8333, 0.3343], ["H", 0.5, 0.3333, 0.3343], ["H", 0.6667, 0.6667, 0.3343], ["H", 0.8333, 0.0, 0.3343], ["H", 0.6667, 0.1667, 0.3343], ["H", 0.8333, 0.5, 0.3343], ["H", 0.0, 0.8333, 0.3343], ["H", 0.0, 0.3333, 0.3343], ["Si", 0.0001, 0.4947, 0.9985], ["Si", 0.1631, 0.8318, 0.0007], ["Si", 0.998, 0.9993, 0.9991], ["Si", 0.169, 0.3291, 0.0009], ["Si", 0.3296, 0.6616, 0.9994], ["Si", 0.3309, 0.1662, 0.0006], ["Si", 0.503, 0.5024, 0.999], ["Si", 0.6663, 0.8326, 0.9989], ["Si", 0.4977, 0.9989, 0.0007], ["Si", 0.6631, 0.3333, 0.9994], ["Si", 0.837, 0.666, 0.9995], ["Si", 0.8298, 0.1648, 0.0002], ["C", 0.1643, 0.6639, 0.0129], ["C", 0.3319, 0.9988, 0.0135], ["C", 0.1646, 0.162, 0.0142], ["C", 0.3352, 0.4998, 0.0134], ["C", 0.4984, 0.8314, 0.0125], ["C", 0.4983, 0.3339, 0.0133], ["C", 0.6692, 0.6679, 0.0125], ["C", 0.8308, 0.9987, 0.013], ["C", 0.6639, 0.1663, 0.0133], ["C", 0.8336, 0.4972, 0.0125], ["C", 0.9987, 0.8335, 0.0136], ["C", 0.9993, 0.3301, 0.013], ["Si", 0.1659, 0.6657, 0.0535], ["Si", 0.3331, 0.9999, 0.054], ["Si", 0.1661, 0.1655, 0.0541], ["Si", 0.3341, 0.5002, 0.0537], ["Si", 0.4998, 0.8329, 0.0535], ["Si", 0.4997, 0.3338, 0.0537], ["Si", 0.6672, 0.6671, 0.0534], ["Si", 0.8329, 0.9996, 0.0536], ["Si", 0.6662, 0.1667, 0.0538], ["Si", 0.8336, 0.4995, 0.0533], ["Si", 0.9995, 0.8335, 0.0538], ["Si", 0.9997, 0.3329, 0.0536], ["C", 0.1667, 0.5, 0.0672], ["C", 0.3333, 0.8333, 0.0672], ["C", 0.1667, 1.0, 0.0672], ["C", 0.3333, 0.3333, 0.0672], ["C", 0.5, 0.6667, 0.0672], ["C", 0.5, 0.1667, 0.0672], ["C", 0.6667, 0.5, 0.0672], ["C", 0.8333, 0.8333, 0.0672], ["C", 0.6667, 1.0, 0.0672], ["C", 0.8333, 0.3333, 0.0672], ["C", 0.0, 0.6667, 0.0672], ["C", 0.0, 0.1667, 0.0672], ["Si", 0.1667, 0.5, 0.1077], ["Si", 0.3333, 0.8333, 0.1077], ["Si", 0.1667, 1.0, 0.1077], ["Si", 0.3333, 0.3333, 0.1077], ["Si", 0.5, 0.6667, 0.1077], ["Si", 0.5, 0.1667, 0.1077], ["Si", 0.6667, 0.5, 0.1077], ["Si", 0.8333, 0.8333, 0.1077], ["Si", 0.6667, 1.0, 0.1077], ["Si", 0.8333, 0.3333, 0.1077], ["Si", 0.0, 0.6667, 0.1077], ["Si", 0.0, 0.1667, 0.1077], ["C", 0.1667, 0.6667, 0.1212], ["C", 0.3333, 0.0, 0.1212], ["C", 0.1667, 0.1667, 0.1212], ["C", 0.3333, 0.5, 0.1212], ["C", 0.5, 0.8333, 0.1212], ["C", 0.5, 0.3333, 0.1212], ["C", 0.6667, 0.6667, 0.1212], ["C", 0.8333, 0.0, 0.1212], ["C", 0.6667, 0.1667, 0.1212], ["C", 0.8333, 0.5, 0.1212], ["C", 0.0, 0.8333, 0.1212], ["C", 0.0, 0.3333, 0.1212], ["Si", 0.1667, 0.6667, 0.1616], ["Si", 0.3333, 0.0, 0.1616], ["Si", 0.1667, 0.1667, 0.1616], ["Si", 0.3333, 0.5, 0.1616], ["Si", 0.5, 0.8333, 0.1616], ["Si", 0.5, 0.3333, 0.1616], ["Si", 0.6667, 0.6667, 0.1616], ["Si", 0.8333, 0.0, 0.1616], ["Si", 0.6667, 0.1667, 0.1616], ["Si", 0.8333, 0.5, 0.1616], ["Si", 0.0, 0.8333, 0.1616], ["Si", 0.0, 0.3333, 0.1616], ["C", 1.0, 0.5, 0.1749], ["C", 0.1667, 0.8333, 0.1749], ["C", 0.0, 0.0, 0.1749], ["C", 0.1667, 0.3333, 0.1749], ["C", 0.3333, 0.6667, 0.1749], ["C", 0.3333, 0.1667, 0.1749], ["C", 0.5, 0.5, 0.1749], ["C", 0.6667, 0.8333, 0.1749], ["C", 0.5, 1.0, 0.1749], ["C", 0.6667, 0.3333, 0.1749], ["C", 0.8333, 0.6667, 0.1749], ["C", 0.8333, 0.1667, 0.1749], ["Si", 1.0, 0.5, 0.2154], ["Si", 0.1667, 0.8333, 0.2154], ["Si", 0.0, 0.0, 0.2154], ["Si", 0.1667, 0.3333, 0.2154], ["Si", 0.3333, 0.6667, 0.2154], ["Si", 0.3333, 0.1667, 0.2154], ["Si", 0.5, 0.5, 0.2154], ["Si", 0.6667, 0.8333, 0.2154], ["Si", 0.5, 1.0, 0.2154], ["Si", 0.6667, 0.3333, 0.2154], ["Si", 0.8333, 0.6667, 0.2154], ["Si", 0.8333, 0.1667, 0.2154], ["C", 0.1667, 0.6667, 0.2289], ["C", 0.3333, 0.0, 0.2289], ["C", 0.1667, 0.1667, 0.2289], ["C", 0.3333, 0.5, 0.2289], ["C", 0.5, 0.8333, 0.2289], ["C", 0.5, 0.3333, 0.2289], ["C", 0.6667, 0.6667, 0.2289], ["C", 0.8333, 0.0, 0.2289], ["C", 0.6667, 0.1667, 0.2289], ["C", 0.8333, 0.5, 0.2289], ["C", 0.0, 0.8333, 0.2289], ["C", 0.0, 0.3333, 0.2289], ["H", 0.1667, 0.6667, 0.2518], ["H", 0.3333, 0.0, 0.2518], ["H", 0.1667, 0.1667, 0.2518], ["H", 0.3333, 0.5, 0.2518], ["H", 0.5, 0.8333, 0.2518], ["H", 0.5, 0.3333, 0.2518], ["H", 0.6667, 0.6667, 0.2518], ["H", 0.8333, 0.0, 0.2518], ["H", 0.6667, 0.1667, 0.2518], ["H", 0.8333, 0.5, 0.2518], ["H", 0.0, 0.8333, 0.2518], ["H", 0.0, 0.3333, 0.2518], ["O", 0.3518, 0.6922, 0.6223], ["Tm", 0.6561, 0.8814, 0.882], ["O", 0.8372, 0.1806, 0.6218], ["Sc", 0.5115, 0.6951, 0.6482], ["O", 0.3587, 0.0375, 0.6715], ["Sc", 0.7923, 0.846, 0.7227], ["O", 0.4998, 0.844, 0.6734], ["O", 0.6414, 0.8263, 0.8024], ["O", 0.8739, 0.6478, 0.9078], ["O", 0.6269, 0.0022, 0.9151], ["O", 0.4954, 0.0111, 0.6211], ["O", 0.8262, 0.1966, 0.7215], ["Tm", 0.0597, 0.4894, 0.7565], ["O", 0.8467, 0.4164, 0.8492], ["O", 0.3374, 0.1801, 0.6218], ["O", 0.602, 0.5782, 0.8555], ["Sc", 0.3372, 0.9286, 0.8337], ["Sc", 0.3141, 0.3499, 0.6479], ["O", 0.818, 0.4134, 0.7587], ["O", 0.1802, 0.72, 0.6763], ["O", 0.3278, 0.658, 0.9643], ["Tm", 0.0575, 0.196, 0.7073], ["O", 0.0527, 0.5228, 0.8008], ["O", 0.6543, 0.9217, 0.7364], ["O", 0.5468, 0.6153, 0.7443], ["Tm", 0.0376, 0.6596, 0.9348], ["O", 0.9525, 0.2126, 0.9122], ["O", 0.296, 0.552, 0.8565], ["Sc", 0.4303, 0.5166, 0.8832], ["O", 0.5835, 0.4879, 0.9092], ["O", 0.7508, 0.0967, 0.8609], ["O", 0.8229, 0.4841, 0.6723], ["O", 0.6692, 0.3436, 0.6203], ["Tm", 0.5477, 0.5235, 0.7036], ["Tm", 0.9731, 0.6796, 0.6921], ["Sc", 0.5338, 0.1779, 0.647], ["O", 0.3312, 0.1632, 0.9653], ["O", 0.1817, 0.3223, 0.9671], ["O", 0.8323, 0.6838, 0.6211], ["Tm", 0.1294, 0.3959, 0.9316], ["O", 0.8521, 0.666, 0.9646], ["Sc", 0.904, 0.3409, 0.6498], ["Tm", 0.7417, 0.5019, 0.8775], ["O", 0.6622, 0.8331, 0.963], ["O", 0.0829, 0.5269, 0.9018], ["O", 0.9952, 0.4962, 0.6215], ["O", 0.5031, 0.5104, 0.6217], ["Tm", 0.6405, 0.018, 0.8196], ["O", 0.5855, 0.3475, 0.7217], ["Sc", 0.8591, 0.0274, 0.938], ["Tm", 0.4823, 0.7655, 0.7651], ["Sc", 0.7839, 0.3578, 0.7127], ["O", 0.678, 0.6751, 0.6695], ["O", 0.0789, 0.3035, 0.7526], ["Tm", 0.2119, 0.5633, 0.6954], ["O", 0.1876, 0.7394, 0.8476], ["O", 0.3957, 0.857, 0.801], ["O", 0.4596, 0.153, 0.9148], ["Sc", 0.8582, 0.1279, 0.7584], ["O", 0.2969, 0.3679, 0.9111], ["O", 0.7865, 0.1853, 0.7938], ["O", 0.3161, 0.3268, 0.721], ["O", 0.6517, 0.3264, 0.9644], ["Sc", 0.8994, 0.3062, 0.879], ["O", 0.9495, 0.0154, 0.7397], ["O", 0.8135, 0.1593, 0.9649], ["O", 0.7524, 0.5511, 0.7999], ["O", 0.9871, 0.0011, 0.9644], ["O", 0.0069, 0.0008, 0.6216], ["Sc", 0.4768, 0.8113, 0.94], ["O", 0.2027, 0.1757, 0.6754], ["Sc", 0.8428, 0.869, 0.6497], ["O", 0.4651, 0.6994, 0.9035], ["O", 0.7873, 0.8557, 0.9115], ["Sc", 0.8368, 0.4167, 0.8062], ["Sc", 0.2685, 0.6957, 0.8827], ["O", 0.0035, 0.5256, 0.7158], ["Sc", 0.4326, 0.3375, 0.9363], ["O", 0.0543, 0.3522, 0.6786], ["Sc", 0.324, 0.9962, 0.9418], ["Sc", 0.3351, 0.8448, 0.6498], ["Sc", 0.1689, 0.0081, 0.6487], ["Sc", 0.3857, 0.2065, 0.7001], ["O", 0.282, 0.6101, 0.7399], ["O", 0.0091, 0.4897, 0.9632], ["O", 0.4813, 0.4048, 0.7806], ["Sc", 0.6744, 0.1937, 0.9388], ["O", 0.5019, 0.347, 0.6684], ["O", 0.7331, 0.3002, 0.8993], ["O", 0.7977, 0.6555, 0.7234], ["O", 0.1756, 0.3421, 0.6204], ["O", 0.4925, 0.9985, 0.9642], ["Tm", 0.5792, 0.5957, 0.8111], ["Sc", 0.337, 0.4306, 0.7594], ["Sc", 0.5615, 0.109, 0.8801], ["O", 0.0023, 0.8719, 0.6729], ["O", 0.1856, 0.8586, 0.6218], ["Sc", 0.6781, 0.4913, 0.7591], ["O", 0.507, 0.1277, 0.8402], ["O", 0.2813, 0.8188, 0.9181], ["Sc", 0.6682, 0.0183, 0.6955], ["O", 0.4652, 0.8916, 0.8625], ["O", 0.3791, 0.5283, 0.6748], ["O", 0.8247, 0.9779, 0.6855], ["O", 0.3646, 0.5716, 0.7937], ["Sc", 0.6935, 0.5156, 0.645], ["O", 0.1592, 0.8373, 0.9657], ["Sc", 0.2434, 0.6177, 0.8203], ["O", 0.6758, 0.8373, 0.6213], ["O", 0.5206, 0.5096, 0.9639], ["O", 0.6867, 0.1976, 0.6754], ["Sc", 0.7227, 0.6671, 0.9339]]}, "structure_after_r2scan": {"lattice_angstrom": [[9.228, 5.328, 0.0], [-9.228, 5.328, 0.0], [0.0, 0.0, 46.759]], "sites_fractional": [["Si", 0.0006, 0.5005, 0.5872], ["Si", 0.1693, 0.8367, 0.5865], ["Si", 0.0018, 0.0024, 0.5861], ["Si", 0.1661, 0.3356, 0.5861], ["Si", 0.335, 0.6703, 0.5867], ["Si", 0.3337, 0.1692, 0.586], ["Si", 0.5005, 0.503, 0.5857], ["Si", 0.6688, 0.8362, 0.586], ["Si", 0.5004, 0.0024, 0.5858], ["Si", 0.6687, 0.3356, 0.5847], ["Si", 0.8353, 0.6711, 0.5859], ["Si", 0.8351, 0.1696, 0.5871], ["C", 0.1677, 0.6688, 0.5737], ["C", 0.3344, 0.003, 0.5726], ["C", 0.1674, 0.1686, 0.5728], ["C", 0.3343, 0.5034, 0.573], ["C", 0.5018, 0.8361, 0.573], ["C", 0.5006, 0.3358, 0.5728], ["C", 0.6674, 0.6688, 0.5726], ["C", 0.8351, 0.0025, 0.5733], ["C", 0.6677, 0.1682, 0.5728], ["C", 0.8351, 0.5035, 0.5729], ["C", 0.0023, 0.8358, 0.573], ["C", 0.0004, 0.3351, 0.5726], ["Si", 0.1667, 0.6667, 0.5328], ["Si", 0.3333, 0.0005, 0.5323], ["Si", 0.1665, 0.1666, 0.5324], ["Si", 0.3334, 0.5008, 0.5325], ["Si", 0.5003, 0.8337, 0.5324], ["Si", 0.4998, 0.3336, 0.5322], ["Si", 0.6666, 0.6668, 0.5322], ["Si", 0.8337, 0.0006, 0.5326], ["Si", 0.6669, 0.1667, 0.5323], ["Si", 0.8339, 0.5007, 0.5324], ["Si", 0.0005, 0.8336, 0.5324], ["Si", 0.9999, 0.3335, 0.5325], ["C", 0.1667, 0.5, 0.5189], ["C", 0.3333, 0.8333, 0.5189], ["C", 0.1667, 1.0, 0.5189], ["C", 0.3333, 0.3333, 0.5189], ["C", 0.5, 0.6667, 0.5189], ["C", 0.5, 0.1667, 0.5189], ["C", 0.6667, 0.5, 0.5189], ["C", 0.8333, 0.8333, 0.5189], ["C", 0.6667, 1.0, 0.5189], ["C", 0.8333, 0.3333, 0.5189], ["C", 0.0, 0.6667, 0.5189], ["C", 0.0, 0.1667, 0.5189], ["Si", 0.1667, 0.5, 0.4784], ["Si", 0.3333, 0.8333, 0.4784], ["Si", 0.1667, 1.0, 0.4784], ["Si", 0.3333, 0.3333, 0.4784], ["Si", 0.5, 0.6667, 0.4784], ["Si", 0.5, 0.1667, 0.4784], ["Si", 0.6667, 0.5, 0.4784], ["Si", 0.8333, 0.8333, 0.4784], ["Si", 0.6667, 1.0, 0.4784], ["Si", 0.8333, 0.3333, 0.4784], ["Si", 0.0, 0.6667, 0.4784], ["Si", 0.0, 0.1667, 0.4784], ["C", 0.1667, 0.6667, 0.4649], ["C", 0.3333, 0.0, 0.4649], ["C", 0.1667, 0.1667, 0.4649], ["C", 0.3333, 0.5, 0.4649], ["C", 0.5, 0.8333, 0.4649], ["C", 0.5, 0.3333, 0.4649], ["C", 0.6667, 0.6667, 0.4649], ["C", 0.8333, 0.0, 0.4649], ["C", 0.6667, 0.1667, 0.4649], ["C", 0.8333, 0.5, 0.4649], ["C", 0.0, 0.8333, 0.4649], ["C", 0.0, 0.3333, 0.4649], ["Si", 0.1667, 0.6667, 0.4245], ["Si", 0.3333, 0.0, 0.4245], ["Si", 0.1667, 0.1667, 0.4245], ["Si", 0.3333, 0.5, 0.4245], ["Si", 0.5, 0.8333, 0.4245], ["Si", 0.5, 0.3333, 0.4245], ["Si", 0.6667, 0.6667, 0.4245], ["Si", 0.8333, 0.0, 0.4245], ["Si", 0.6667, 0.1667, 0.4245], ["Si", 0.8333, 0.5, 0.4245], ["Si", 0.0, 0.8333, 0.4245], ["Si", 0.0, 0.3333, 0.4245], ["C", 1.0, 0.5, 0.4112], ["C", 0.1667, 0.8333, 0.4112], ["C", 0.0, 0.0, 0.4112], ["C", 0.1667, 0.3333, 0.4112], ["C", 0.3333, 0.6667, 0.4112], ["C", 0.3333, 0.1667, 0.4112], ["C", 0.5, 0.5, 0.4112], ["C", 0.6667, 0.8333, 0.4112], ["C", 0.5, 1.0, 0.4112], ["C", 0.6667, 0.3333, 0.4112], ["C", 0.8333, 0.6667, 0.4112], ["C", 0.8333, 0.1667, 0.4112], ["Si", 1.0, 0.5, 0.3707], ["Si", 0.1667, 0.8333, 0.3707], ["Si", 0.0, 0.0, 0.3707], ["Si", 0.1667, 0.3333, 0.3707], ["Si", 0.3333, 0.6667, 0.3707], ["Si", 0.3333, 0.1667, 0.3707], ["Si", 0.5, 0.5, 0.3707], ["Si", 0.6667, 0.8333, 0.3707], ["Si", 0.5, 1.0, 0.3707], ["Si", 0.6667, 0.3333, 0.3707], ["Si", 0.8333, 0.6667, 0.3707], ["Si", 0.8333, 0.1667, 0.3707], ["C", 0.1667, 0.6667, 0.3572], ["C", 0.3333, 0.0, 0.3572], ["C", 0.1667, 0.1667, 0.3572], ["C", 0.3333, 0.5, 0.3572], ["C", 0.5, 0.8333, 0.3572], ["C", 0.5, 0.3333, 0.3572], ["C", 0.6667, 0.6667, 0.3572], ["C", 0.8333, 0.0, 0.3572], ["C", 0.6667, 0.1667, 0.3572], ["C", 0.8333, 0.5, 0.3572], ["C", 0.0, 0.8333, 0.3572], ["C", 0.0, 0.3333, 0.3572], ["H", 0.1667, 0.6667, 0.3343], ["H", 0.3333, 0.0, 0.3343], ["H", 0.1667, 0.1667, 0.3343], ["H", 0.3333, 0.5, 0.3343], ["H", 0.5, 0.8333, 0.3343], ["H", 0.5, 0.3333, 0.3343], ["H", 0.6667, 0.6667, 0.3343], ["H", 0.8333, 0.0, 0.3343], ["H", 0.6667, 0.1667, 0.3343], ["H", 0.8333, 0.5, 0.3343], ["H", 0.0, 0.8333, 0.3343], ["H", 0.0, 0.3333, 0.3343], ["Si", 0.9993, 0.4937, 0.9992], ["Si", 0.1605, 0.8285, 0.0009], ["Si", 0.9962, 0.9984, 0.9987], ["Si", 0.1738, 0.3305, 0.0007], ["Si", 0.3285, 0.6609, 0.0004], ["Si", 0.3298, 0.1623, 0.0006], ["Si", 0.5027, 0.5021, 0.0], ["Si", 0.6637, 0.8308, 0.9995], ["Si", 0.4961, 0.9954, 0.0006], ["Si", 0.6636, 0.3308, 0.9991], ["Si", 0.8359, 0.6645, 0.9996], ["Si", 0.8299, 0.1634, 0.9993], ["C", 0.1628, 0.6625, 0.0134], ["C", 0.3307, 0.996, 0.0134], ["C", 0.1643, 0.1611, 0.0138], ["C", 0.3355, 0.4996, 0.0141], ["C", 0.4972, 0.83, 0.0132], ["C", 0.4978, 0.3317, 0.0129], ["C", 0.6692, 0.6671, 0.0128], ["C", 0.8297, 0.9977, 0.0129], ["C", 0.6638, 0.1638, 0.0129], ["C", 0.8327, 0.4958, 0.0127], ["C", 0.9974, 0.8327, 0.0134], ["C", 0.001, 0.3285, 0.0123], ["Si", 0.1656, 0.6656, 0.0538], ["Si", 0.3328, 0.9993, 0.0539], ["Si", 0.1659, 0.1652, 0.0539], ["Si", 0.334, 0.5, 0.054], ["Si", 0.4997, 0.8328, 0.0537], ["Si", 0.4996, 0.3332, 0.0536], ["Si", 0.6673, 0.667, 0.0535], ["Si", 0.8327, 0.9996, 0.0534], ["Si", 0.6662, 0.1661, 0.0536], ["Si", 0.8333, 0.4992, 0.0534], ["Si", 0.9992, 0.8334, 0.0537], ["Si", 0.0001, 0.3323, 0.0533], ["C", 0.1667, 0.5, 0.0672], ["C", 0.3333, 0.8333, 0.0672], ["C", 0.1667, 1.0, 0.0672], ["C", 0.3333, 0.3333, 0.0672], ["C", 0.5, 0.6667, 0.0672], ["C", 0.5, 0.1667, 0.0672], ["C", 0.6667, 0.5, 0.0672], ["C", 0.8333, 0.8333, 0.0672], ["C", 0.6667, 1.0, 0.0672], ["C", 0.8333, 0.3333, 0.0672], ["C", 0.0, 0.6667, 0.0672], ["C", 0.0, 0.1667, 0.0672], ["Si", 0.1667, 0.5, 0.1077], ["Si", 0.3333, 0.8333, 0.1077], ["Si", 0.1667, 1.0, 0.1077], ["Si", 0.3333, 0.3333, 0.1077], ["Si", 0.5, 0.6667, 0.1077], ["Si", 0.5, 0.1667, 0.1077], ["Si", 0.6667, 0.5, 0.1077], ["Si", 0.8333, 0.8333, 0.1077], ["Si", 0.6667, 1.0, 0.1077], ["Si", 0.8333, 0.3333, 0.1077], ["Si", 0.0, 0.6667, 0.1077], ["Si", 0.0, 0.1667, 0.1077], ["C", 0.1667, 0.6667, 0.1212], ["C", 0.3333, 0.0, 0.1212], ["C", 0.1667, 0.1667, 0.1212], ["C", 0.3333, 0.5, 0.1212], ["C", 0.5, 0.8333, 0.1212], ["C", 0.5, 0.3333, 0.1212], ["C", 0.6667, 0.6667, 0.1212], ["C", 0.8333, 0.0, 0.1212], ["C", 0.6667, 0.1667, 0.1212], ["C", 0.8333, 0.5, 0.1212], ["C", 0.0, 0.8333, 0.1212], ["C", 0.0, 0.3333, 0.1212], ["Si", 0.1667, 0.6667, 0.1616], ["Si", 0.3333, 0.0, 0.1616], ["Si", 0.1667, 0.1667, 0.1616], ["Si", 0.3333, 0.5, 0.1616], ["Si", 0.5, 0.8333, 0.1616], ["Si", 0.5, 0.3333, 0.1616], ["Si", 0.6667, 0.6667, 0.1616], ["Si", 0.8333, 0.0, 0.1616], ["Si", 0.6667, 0.1667, 0.1616], ["Si", 0.8333, 0.5, 0.1616], ["Si", 0.0, 0.8333, 0.1616], ["Si", 0.0, 0.3333, 0.1616], ["C", 1.0, 0.5, 0.1749], ["C", 0.1667, 0.8333, 0.1749], ["C", 0.0, 0.0, 0.1749], ["C", 0.1667, 0.3333, 0.1749], ["C", 0.3333, 0.6667, 0.1749], ["C", 0.3333, 0.1667, 0.1749], ["C", 0.5, 0.5, 0.1749], ["C", 0.6667, 0.8333, 0.1749], ["C", 0.5, 1.0, 0.1749], ["C", 0.6667, 0.3333, 0.1749], ["C", 0.8333, 0.6667, 0.1749], ["C", 0.8333, 0.1667, 0.1749], ["Si", 1.0, 0.5, 0.2154], ["Si", 0.1667, 0.8333, 0.2154], ["Si", 0.0, 0.0, 0.2154], ["Si", 0.1667, 0.3333, 0.2154], ["Si", 0.3333, 0.6667, 0.2154], ["Si", 0.3333, 0.1667, 0.2154], ["Si", 0.5, 0.5, 0.2154], ["Si", 0.6667, 0.8333, 0.2154], ["Si", 0.5, 1.0, 0.2154], ["Si", 0.6667, 0.3333, 0.2154], ["Si", 0.8333, 0.6667, 0.2154], ["Si", 0.8333, 0.1667, 0.2154], ["C", 0.1667, 0.6667, 0.2289], ["C", 0.3333, 0.0, 0.2289], ["C", 0.1667, 0.1667, 0.2289], ["C", 0.3333, 0.5, 0.2289], ["C", 0.5, 0.8333, 0.2289], ["C", 0.5, 0.3333, 0.2289], ["C", 0.6667, 0.6667, 0.2289], ["C", 0.8333, 0.0, 0.2289], ["C", 0.6667, 0.1667, 0.2289], ["C", 0.8333, 0.5, 0.2289], ["C", 0.0, 0.8333, 0.2289], ["C", 0.0, 0.3333, 0.2289], ["H", 0.1667, 0.6667, 0.2518], ["H", 0.3333, 0.0, 0.2518], ["H", 0.1667, 0.1667, 0.2518], ["H", 0.3333, 0.5, 0.2518], ["H", 0.5, 0.8333, 0.2518], ["H", 0.5, 0.3333, 0.2518], ["H", 0.6667, 0.6667, 0.2518], ["H", 0.8333, 0.0, 0.2518], ["H", 0.6667, 0.1667, 0.2518], ["H", 0.8333, 0.5, 0.2518], ["H", 0.0, 0.8333, 0.2518], ["H", 0.0, 0.3333, 0.2518], ["O", 0.3488, 0.6851, 0.6222], ["Tm", 0.6414, 0.8449, 0.8811], ["O", 0.8336, 0.1736, 0.6217], ["Sc", 0.5073, 0.6861, 0.6479], ["O", 0.3543, 0.0275, 0.6714], ["Sc", 0.7891, 0.8315, 0.7204], ["O", 0.4958, 0.834, 0.6734], ["O", 0.6277, 0.7998, 0.8029], ["O", 0.8452, 0.6065, 0.9085], ["O", 0.6195, 0.9757, 0.9145], ["O", 0.4921, 0.0036, 0.6211], ["O", 0.8159, 0.1806, 0.722], ["Tm", 0.0457, 0.4641, 0.7566], ["O", 0.8242, 0.3852, 0.8488], ["O", 0.3349, 0.1734, 0.6218], ["O", 0.5839, 0.5563, 0.8566], ["Sc", 0.324, 0.9035, 0.8333], ["Sc", 0.3124, 0.3406, 0.6471], ["O", 0.8059, 0.394, 0.7585], ["O", 0.1779, 0.7101, 0.677], ["O", 0.3246, 0.6562, 0.9657], ["Tm", 0.0491, 0.1794, 0.7064], ["O", 0.0378, 0.4942, 0.8012], ["O", 0.6499, 0.902, 0.7362], ["O", 0.5357, 0.59, 0.7457], ["Tm", 0.0266, 0.6477, 0.9349], ["O", 0.9292, 0.1783, 0.9102], ["O", 0.2772, 0.5254, 0.8563], ["Sc", 0.4049, 0.4883, 0.8838], ["O", 0.5474, 0.451, 0.9104], ["O", 0.7387, 0.0639, 0.8598], ["O", 0.8153, 0.4721, 0.6721], ["O", 0.6668, 0.337, 0.6204], ["Tm", 0.5418, 0.5096, 0.7035], ["Tm", 0.9673, 0.6669, 0.6916], ["Sc", 0.5302, 0.1696, 0.6465], ["O", 0.3281, 0.1545, 0.9651], ["O", 0.2044, 0.3326, 0.9665], ["O", 0.829, 0.6777, 0.6213], ["Tm", 0.0815, 0.3601, 0.934], ["O", 0.8473, 0.6617, 0.9645], ["Sc", 0.9001, 0.3336, 0.6491], ["Tm", 0.7112, 0.4614, 0.8786], ["O", 0.6545, 0.831, 0.9637], ["O", 0.0688, 0.5063, 0.9036], ["O", 0.9936, 0.4925, 0.6217], ["O", 0.5012, 0.5042, 0.6217], ["Tm", 0.6265, 0.993, 0.8192], ["O", 0.5758, 0.3296, 0.7215], ["Sc", 0.8352, 0.9989, 0.9377], ["Tm", 0.4726, 0.7417, 0.7652], ["Sc", 0.7761, 0.3437, 0.7122], ["O", 0.6752, 0.6686, 0.67], ["O", 0.069, 0.28, 0.7522], ["Tm", 0.2061, 0.5493, 0.6955], ["O", 0.1742, 0.7161, 0.8476], ["O", 0.3834, 0.832, 0.8007], ["O", 0.4514, 0.1179, 0.9134], ["Sc", 0.8457, 0.1021, 0.7577], ["O", 0.2579, 0.3512, 0.9111], ["O", 0.7759, 0.1607, 0.7932], ["O", 0.3088, 0.3136, 0.7203], ["O", 0.6558, 0.3208, 0.9642], ["Sc", 0.8788, 0.2702, 0.877], ["O", 0.9442, 0.9957, 0.7387], ["O", 0.8184, 0.16, 0.9636], ["O", 0.7362, 0.5266, 0.8001], ["O", 0.9833, 0.0029, 0.964], ["O", 0.0044, 0.995, 0.6216], ["Sc", 0.4666, 0.7962, 0.9397], ["O", 0.1988, 0.1661, 0.6748], ["Sc", 0.8393, 0.8616, 0.6489], ["O", 0.4477, 0.6749, 0.9036], ["O", 0.7683, 0.8217, 0.9122], ["Sc", 0.8214, 0.3917, 0.8061], ["Sc", 0.252, 0.6706, 0.8834], ["O", 0.9962, 0.5132, 0.716], ["Sc", 0.383, 0.3366, 0.9408], ["O", 0.0438, 0.3394, 0.6792], ["Sc", 0.3142, 0.9824, 0.9416], ["Sc", 0.3302, 0.8347, 0.6495], ["Sc", 0.1639, 0.9985, 0.6481], ["Sc", 0.379, 0.1933, 0.6994], ["O", 0.2715, 0.5886, 0.7405], ["O", 0.0053, 0.485, 0.964], ["O", 0.4652, 0.3764, 0.7807], ["Sc", 0.6553, 0.176, 0.9387], ["O", 0.4978, 0.3382, 0.6682], ["O", 0.7184, 0.2694, 0.8985], ["O", 0.7879, 0.6382, 0.723], ["O", 0.1727, 0.3371, 0.6206], ["O", 0.4865, 0.9894, 0.9641], ["Tm", 0.5627, 0.569, 0.8116], ["Sc", 0.3231, 0.406, 0.7595], ["Sc", 0.5456, 0.072, 0.8806], ["O", 0.9972, 0.8631, 0.6732], ["O", 0.1821, 0.8505, 0.6218], ["Sc", 0.6636, 0.4702, 0.7592], ["O", 0.4957, 0.099, 0.84], ["O", 0.2676, 0.8011, 0.9177], ["Sc", 0.6629, 0.0068, 0.695], ["O", 0.4515, 0.8607, 0.8619], ["O", 0.3752, 0.5176, 0.6747], ["O", 0.8233, 0.9725, 0.685], ["O", 0.3525, 0.5475, 0.7939], ["Sc", 0.689, 0.5082, 0.6445], ["O", 0.1525, 0.8266, 0.9658], ["Sc", 0.2297, 0.5941, 0.8205], ["O", 0.672, 0.8308, 0.6213], ["O", 0.5171, 0.5109, 0.9647], ["O", 0.6813, 0.1862, 0.6754], ["Sc", 0.7023, 0.6326, 0.9343]]}, "definitions": "The barrier for holes is the channel's valence edge less the insulator's, and that for electrons is the insulator's conduction edge less the channel's. By our own rule, the glass's valence edge passes over one filled level for every 20 anions, which in oxides usually puts it 0.2 to 0.7 eV under the highest, and with nitrogen can put it further. Its conduction edge passes over up to as many empty levels that are spread over fewer than ten atoms.", "run_times": ["r²SCAN and HSE06 on the channel's crystal in our DFT code (8 atoms): 8 s on 16 vCPUs (Intel Xeon).", "melt, quench and vibrations of the glass with PET-MAD, 6 runs (100 atoms): 911 to 2,059 s each on 4 vCPUs (AMD EPYC, Intel Xeon).", "r²SCAN relaxation of the glass in our DFT code, 6 runs (100 atoms): 179 to 598 s each on 16 vCPUs (Intel Xeon).", "levels of the glass in our DFT code, once with HSE06 and twice with dielectric-dependent PBE0, 6 runs (100 atoms): 353 to 1,110 s each on 16 vCPUs (Intel Xeon).", "melt and quench of the insulator on the channel with PET-MAD, 10 runs (280 atoms): 1,234 to 3,355 s each on 16 vCPUs (AMD EPYC).", "r²SCAN relaxation of the stack in our DFT code, 10 runs (376 atoms): 330 to 681 s each on 16 vCPUs (Intel Xeon)."]}